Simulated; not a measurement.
{"formula": "BiSbTe3", "space_group": "P2/m", "property": "a dopant's or impurity's charge states, levels and formation energy", "of": {"defect": "Pb on Bi's site"}, "series": ["Guests on Bi's site in BiSbTe3 (P2/m)", "Pb on Bi's site in different crystals"], "results": {"r²SCAN+rVV10": {"method": {"name": "r²SCAN+rVV10 supercell at one k-point, searched from several starting structures in PBEsol, corrected for its size, and set against HSE06's band edges, with the energies of the states that are stable or nearly so from a larger supercell of 100 atoms at four k-points", "program": "VASP 6.6.1 for the supercells and the alignment of the band edges, and our DFT code for the host's permittivities, gap in HSE06 and competing phases, with our own scripts for the search, the relaxations and the size correction", "known_error": "As it's run here, 23 levels of single acceptors were 0.20 eV from measured ones on average, or 48% of their mean depth, and mostly too deep. It gave no value for 1 more, which may be the harder ones. For impurities of all sorts it missed our pass mark in Ge, since it lacked over a fifth of the levels and it often mistook the change from one guest to another: 29 levels were 24% of the gap off on average, and mostly too high. The tests of the method as it's run here weren't blind: the calculation, and our rules for which values count, were refined after results on those cases had been seen, though nothing was fitted to them. With earlier builds and no larger supercell, a blind test missed our pass mark on 15 acceptors, whose depths were 0.20 eV from measured ones on average (75% of the mean depth), and mostly too large. Formation energies were checked only for 8 interstitial 3d metals in Si, and were 0.43 eV (16%) from measured ones on average, and mostly too low.", "formation_energies": "They are VASP's, all raised by 0.02 eV, which is our DFT code's difference from it on single points at a charge of −1, each with its own elements. That is because VASP's PAW files here are lighter."}, "values": {"host_band_gap_in_HSE06_eV": 0.6, "stable_charges": [0, -1], "transition_levels": [{"charges": "0/-1", "rests_on": "a hydrogen-like model with r²SCAN's band mass", "above_valence_band_eV": 0.0, "below_conduction_band_eV": 0.6, "kind": "shallow acceptor"}], "formation_energy_with_fermi_level_at_valence_band_top_eV": {"0": 0.28, "-1": 0.28}, "formation_energy_with_fermi_level_in_mid_gap_eV": -0.02, "growth_for_these_energies": {"favours_the_defect": "most", "chemical_potentials_from_elements_at_0_K_eV": {"Pb": -0.97, "Bi": -0.67}, "in_equilibrium_with": ["elemental Te", "solid Bi₂Te₃ from the Materials Project", "solid PbTe from the Materials Project"]}}, "bader_charges": {"method": "Bader's partition of r²SCAN+rVV10's density in our DFT code, on VASP's structures and spins, in units of e. They are usually much smaller than formal charges.", "by_the_cell's_charge": {"−1": {"guest": 0.68, "atom_that_it_replaces": 0.77, "nearest_neighbours": [{"element": "Te", "count": 6, "mean_charge": -0.53, "in_the_perfect_crystal": -0.5}]}}}, "second_code": {"method": "Our DFT code repeated the stable states in r²SCAN+rVV10 as single points on VASP's structures and spins, with its own PAW files and its own energies of the elements. It then searched each for a lower electronic state, with the spin free and the atoms held. The structures, the band edges, any change in a larger supercell and any hydrogen-like estimate are taken from the first calculation, so those aren't checked.", "formation_energy_from_the_elements_in_mid_gap": {"VASP_eV": -0.34, "dft_eV": -0.32, "difference_as_percent": 4.5}, "search_by_charge": {"−1": "It found no state more than 0.05 eV lower."}}}, "HSE06": {"method": {"name": "HSE06 supercell at one k-point, with the atoms relaxed from where r²SCAN+rVV10 left them after a search in PBEsol, and corrected for its size, with r²SCAN+rVV10's changes of energy in a larger supercell of 100 atoms at four k-points", "program": "Our DFT code, after the semilocal runs in VASP 6.6.1, with our own scripts for the search, the relaxations and the size correction", "known_error": "As it's run here, 22 levels of single acceptors were 0.12 eV from measured ones on average, or 29% of their mean depth. It gave no value for 2 more, which may be the harder ones. For impurities of all sorts it missed our pass mark in Ge, since it lacked over a fifth of the levels and it often mistook the change from one guest to another: 30 levels were 24% of the gap off on average, and mostly too high. The tests of the method as it's run here weren't blind: the calculation, and our rules for which values count, were refined after results on those cases had been seen, though nothing was fitted to them."}, "values": {"host_band_gap_eV": 0.63, "stable_charges": [0, -1], "transition_levels": [{"charges": "0/-1", "rests_on": "a hydrogen-like model with r²SCAN's band mass", "above_valence_band_eV": 0.0, "below_conduction_band_eV": 0.63, "kind": "shallow acceptor"}]}}, "DD-RSH-CAM": {"method": {"name": "DD-RSH-CAM supercell at one k-point, with the atoms relaxed from where r²SCAN+rVV10 left them after a search in PBEsol, and corrected for its size, with r²SCAN+rVV10's changes of energy in a larger supercell of 100 atoms at four k-points", "program": "Our DFT code, after the semilocal runs in VASP 6.6.1, with our own scripts for the search, the relaxations and the size correction", "known_error": "As it's run here, 20 levels of single acceptors were 0.53 eV from measured ones on average, or 122% of their mean depth, and mostly too deep. We count that as a miss. It gave no value for 4 more, which may be the harder ones. For impurities of all sorts it missed our pass mark in Ge, since it lacked over a fifth of the levels and it often mistook the change from one guest to another: 30 levels were 23% of the gap off on average, and mostly too high. The tests of the method as it's run here weren't blind: the calculation, and our rules for which values count, were refined after results on those cases had been seen, though nothing was fitted to them."}, "values": {"host_band_gap_eV": 0.47, "stable_charges": [0, -1], "transition_levels": [{"charges": "0/-1", "rests_on": "a hydrogen-like model with r²SCAN's band mass", "above_valence_band_eV": 0.0, "below_conduction_band_eV": 0.47, "kind": "shallow acceptor"}]}}}, "agreement": "The functionals r²SCAN+rVV10, HSE06 and DD-RSH-CAM agree that this defect can turn negative (an acceptor level), and that it is stable at a charge of 0 and −1. A level counts here however deep it is, and needn't dope the crystal. The one level that can be compared is (0/−1): r²SCAN+rVV10, HSE06 and DD-RSH-CAM make it shallow by the same hydrogen-like model, and differ by under 1% of the gap. These results aren't independent: the hybrids start from r²SCAN+rVV10's structures and spins, or from each other's, and try no other charge, and r²SCAN+rVV10 takes HSE06's band edges.", "formation_energy_from_the_elements_in_mid_gap": {"about": "The guest comes from its element at 0 K, and any atom that it replaces returns to its own, so no compound limits their chemical potentials. The Fermi level is in the middle of HSE06's gap, and each method has its own lowest charge there. The elements have r²SCAN's structures and magnetic orders in each method, but for weak moments and moves worth under 0.05 eV, and any change that r²SCAN found in a larger supercell is added in each. Unless it's noted otherwise, the r²SCAN and rev-vdW-DF2 values are VASP's, shifted by our DFT code's difference from it on single points in r²SCAN. The HSE06 value comes from the same code and supercells as its levels, with no dispersion forces. The rev-vdW-DF2 value comes from single points in VASP on r²SCAN's structures and spins, at each charge within 0.5 eV of the lowest in r²SCAN. HSE06's and rev-vdW-DF2's formation energies haven't been checked against measurements.", "r²SCAN+rVV10": {"program": "VASP, shifted towards our DFT code", "charge": -1, "energy_eV": -0.32}, "HSE06": {"program": "our DFT code", "charge": -1, "energy_eV": -0.31, "by_charge_with_fermi_level_at_valence_band_top_eV": {"−1": 0.01}}, "rev-vdW-DF2": {"program": "VASP, shifted towards our DFT code", "charge": -1, "energy_eV": -0.2}, "agreement": {"on_the_sign": "they agree", "spread_eV": 0.12, "spread_as_percent_of_the_mean_size": 43}}, "explaining_quantities": {"about": "These are for the first supercell, and the charges that came out stable, except those whose energy is only an estimate. Each functional relaxes from the last one's structure, and stops once it's predicted to gain under 8 meV more (16 in r²SCAN, after its first step), so distances may be a few hundredths of an Å off its own minimum, or still the last one's. One k-point can split bonds that should be equal, by as much as 6% for a soft centre in a narrow gap, and so a splitting of that size doesn't show a real distortion. A guest's move off its site may be false too. Orbitals are Kohn–Sham ones at the supercell's one k-point, which misses the band edges, and count from that functional's own valence-band top with no correction for the cell's charge, so they aren't transition levels. The nearest atoms needn't all be bonded.", "host_band_edges_on_r²SCAN+rVV10's_structure_with_the_mean_potentials_aligned": {"r²SCAN+rVV10": {"valence_band_top_eV": 0.0, "conduction_band_bottom_eV": 0.44}, "HSE06": {"valence_band_top_eV": -0.16, "conduction_band_bottom_eV": 0.44}}, "host_static_permittivity_in_r²SCAN_principal_values": [27.1, 157.0, 159.9], "r²SCAN+rVV10": {"moments_and_shares": "within VASP's atomic spheres", "nearest_atoms_of_the_replaced_atom_Å": {"Te": [3.05, 3.06, 3.09, 3.22, 3.22, 3.24]}, "by_charge": {"-1": {"no_atom_moved_in_this_functional": true, "nearest_atoms_Å": {"Te": [3.12, 3.12, 3.14, 3.26, 3.29, 3.31]}, "guest_off_its_site_Å": 0.04, "largest_move_of_a_host_atom_Å": 0.1, "the_cell's_moment_μB": 0, "highest_filled_orbital": {"eV": -0.19, "percent_on_the_guest": 2}, "lowest_empty_orbital": {"eV": 0.67, "percent_on_the_guest": 1}}}}, "HSE06": {"moments_and_shares": "Hirshfeld's and Voronoi's, in our DFT code", "nearest_atoms_of_the_replaced_atom_Å": {"Te": [3.04, 3.06, 3.08, 3.21, 3.21, 3.23]}, "by_charge": {"-1": {"nearest_atoms_Å": {"Te": [3.14, 3.14, 3.15, 3.27, 3.29, 3.32]}, "guest_off_its_site_Å": 0.04, "largest_move_of_a_host_atom_Å": 0.13, "the_cell's_moment_μB": 0, "highest_filled_orbital": {"eV": -0.18, "percent_on_the_guest": 1}, "lowest_empty_orbital": {"eV": 0.94, "percent_on_the_guest": 1}}}}, "DD-RSH-CAM": {"moments_and_shares": "Hirshfeld's and Voronoi's, in our DFT code", "nearest_atoms_of_the_replaced_atom_Å": {"Te": [3.05, 3.06, 3.09, 3.22, 3.22, 3.24]}, "by_charge": {"-1": {"nearest_atoms_Å": {"Te": [3.14, 3.14, 3.15, 3.27, 3.29, 3.32]}, "guest_off_its_site_Å": 0.04, "largest_move_of_a_host_atom_Å": 0.12, "the_cell's_moment_μB": 0, "highest_filled_orbital": {"eV": -0.2, "percent_on_the_guest": 2}, "lowest_empty_orbital": {"eV": 0.76, "percent_on_the_guest": 1}}}}}, "structure": {"host": {"relaxed_in": "r²SCAN+rVV10", "relaxed_by": "our DFT code", "cell": {"a": 7.526, "b": 4.339, "c": 10.692, "beta": 103.61}, "sites": [["Bi", "2m", 0.3967, 0, 0.1951], ["Sb", "2n", 0.1013, 0.5, 0.8084], ["Te", "1a", 0, 0, 0], ["Te", "1e", 0.5, 0.5, 0], ["Te", "2m", 0.2064, 0, 0.646], ["Te", "2n", 0.2771, 0.5, 0.3604]], "starting_structure": "an ordered model of a disordered alloy, made by putting other elements into a structure from the Materials Project or the Crystallography Open Database and relaxing it with the learned potential PET-OMat"}, "defect_in_r²SCAN+rVV10": {"supercell_vectors_Å": [[-7.526, 8.678, 0.004], [5.016, 4.339, 10.388], [2.51, 8.678, -10.393]], "the_16_nearest_atoms_from_the_guest_by_charge_Å": {"-1": [["Te", -1.31, 2.22, 1.76], ["Te", -1.31, -2.24, 1.74], ["Te", 2.68, -0.03, 1.63], ["Te", -2.51, -0.02, -2.08], ["Te", 1.28, 2.17, -2.1], ["Te", 1.28, -2.21, -2.1], ["Sb", -3.7, -2.18, -0.05], ["Sb", -3.71, 2.17, -0.04], ["Bi", -0.02, 4.31, -0.01], ["Bi", -0.02, -4.32, -0.02], ["Sb", 3.79, 2.13, -0.07], ["Sb", 3.79, -2.15, -0.07], ["Sb", -1.26, 2.14, -4.06], ["Sb", -1.26, -2.2, -4.06], ["Bi", 2.52, -0.03, -4.09], ["Te", -4.9, -0.02, 1.63]]}}}, "notes": {"on all the methods": ["Charges from +1 to −1 were calculated, in a supercell of 50 atoms whose images lie 11.5 Å apart. There, at one mean-value k-point, away from Γ, VASP relaxed 24 defect structures with PBEsol, and then, with r²SCAN+rVV10, the best at each charge that the defect held. A relaxation stops, often at its first step in the second functional, once it is predicted to gain under 4 meV more in the first or 8 meV in the second (16 after its first step), and that gain is counted. One that runs out of steps may have up to 50 meV left. The size correction (after Kumagai and Oba) uses a static permittivity of 27 to 160 by axis. Across a direct gap of only 0.47 eV that permittivity may be too large, and so the correction too small. It may also be unconverged. Of the structures in PBEsol, 4 began from random distortions, at a charge of −1. Where PBEsol left other forms near the best there, the lowest few were relaxed in r²SCAN+rVV10 too. That stage found no clearly lower state that is counted.", "Spin–orbit coupling is left out, and could move a level in the 6p shell of Pb by half an eV or more, though hardly one in its 6s shell.", "Only the nearest neighbours are listed, so longer bonds may be left out.", "Every value leaves out spin–orbit coupling, which in r²SCAN+rVV10 narrows the host's gap by 0.35 eV (78%).", "The host was relaxed with its symmetry kept. On a coarser k-mesh that both codes took, VASP's gap with the supercell's PAW files differs from our DFT code's in HSE06 by −0.069 eV (−11.4%), and in DD-RSH-CAM by −0.055 eV (−11.9%). The conduction-band bottom is set by our DFT code's gap, so depths below it from VASP's cells would change by as much against VASP's own.", "DD-RSH-CAM's share of exact exchange comes from the electronic permittivity in r²SCAN, and wasn't made self-consistent. Fitted to the screening in the random-phase approximation on r²SCAN's bands, its inverse range is 1.17 Å⁻¹.", "Spin–orbit coupling closes the host's gap in r²SCAN, or nearly does, and may invert its bands, so that gap's change may understate how far the edges move.", "The search can still miss a lower structure. In 91 settled defects of a random sample, twelve further random starting structures at each charge that they held lowered the least energy at some Fermi level by over 0.1 eV in 11, in r²SCAN's first supercell. The median of those falls was 0.4 eV (17% of the gap), and the largest 1.9 eV. Counting unstable charges too, 27 of 424 states fell by over 0.1 eV. This record's values include no such further random structures.", "To scale any error here, 0.1 eV is 17% of this crystal's gap in HSE06. The tests and other runs of ours that the methods' notes cite mostly used earlier builds of the programs."], "on r²SCAN+rVV10": ["Aligned by the mean electrostatic potential, HSE06's valence-band top lies 0.16 eV below r²SCAN+rVV10's, and its conduction-band bottom 0.01 eV above r²SCAN+rVV10's, whose gap is 0.44 eV with the supercell's settings. Unless it is said below, a deep level stays put while those edges move, so its depth changes by that edge's shift.", "With r²SCAN+rVV10, VASP also relaxed the states that are stable or nearly so in a larger supercell, of 100 atoms whose images lie 15.1 Å apart, and corrected them likewise. That changed their energies by +0.02 eV at −1. In that cell they and the perfect crystal were last relaxed with four k-points in place of one, which by itself changed their energies by up to 0.01 eV. The results include those changes, while the structures are the first cell's. Any other charge takes the change of the nearest one that was repeated. Counting from the valence-band top, the first cell alone gave (0/−1) shallow, under 0.01 eV from the valence-band top by a hydrogen-like model.", "The level (0/−1) is shallow: no deeper state of its hole was found by a search that began in PBEsol, and a hydrogen-like model with a calculated band mass of 0.17 free-electron masses binds it by under 0.01 eV.", "At a charge of −1, it has 6 Te at 3.12 to 3.31 Å, where Bi had 6 Te at 3.06 to 3.23 Å.", "These energies put the crystal 2 meV per atom above its competing phases of other formulas, which is within the functional's error, so it is taken as level with them, which narrows the chemical potentials' range or fixes them.", "With the Fermi level less than 0.32 eV below the conduction-band bottom its energy is below zero, so it would form until it had pushed the Fermi level back.", "The chemical potentials rest on energies at 0 K in r²SCAN+rVV10, by our DFT code, of the elements, the host and any competing phases, each relaxed within its symmetry and searched for lower magnetic states in small cells. Those phases were picked from lists of known and predicted crystals by earlier calculations and learned potentials' estimates, so one may have been missed. Unmeasured cells that seem to be only the host with a little of the guest weren't counted."], "on HSE06": ["Our DFT code then relaxed the perfect cell and two of the defect's structures in HSE06, on the same lattice but without dispersion forces. The perfect cell's atoms moved by up to 0.05 Å, which gained 0.05 eV, and the defect's structures were given the same moves beforehand. The valence-band top and the gap of 0.63 eV are HSE06's by our DFT code for the crystal's own cell, whose atoms were relaxed likewise, but on a k-mesh and with its symmetry kept. That widened the gap by 0.03 eV.", "At each structure's end our DFT code searched for a lower electronic state, with the net spin free. The atoms were held in that search, so it can miss a state that is lower only once they have moved. For the states that count it found none more than 0.03 eV lower.", "With r²SCAN+rVV10, VASP also relaxed the states that are stable or nearly so in a larger supercell, of 100 atoms whose images lie 15.1 Å apart, and corrected them likewise. That changed their energies by +0.02 eV at −1. In that cell they and the perfect crystal were last relaxed with four k-points in place of one, which by itself changed their energies by up to 0.01 eV. HSE06 wasn't run in that cell, and its energies at those charges are given the same changes. Any other charge takes the change of the nearest one that was repeated.", "As the Fermi level rises through the gap, the defect's charge goes from 0 to −1. (0/−1) is shallow: no deeper state of its hole was found, and a hydrogen-like model with a calculated band mass of 0.17 free-electron masses binds it by under 0.01 eV. No positive state was found to be stable in the gap.", "Counting from the valence-band top, the study from r²SCAN+rVV10's energies, in HSE06's gap of 0.60 eV on r²SCAN's structure, has (0/−1) shallow, under 0.01 eV from the valence-band top by a hydrogen-like model.", "At a charge of −1, it has 6 Te at 3.14 to 3.32 Å, where Bi had 6 Te at 3.06 to 3.22 Å.", "In HSE06 some of the charge is in a band at a charge of 0, so that state is left out.", "The defect's own relaxation in HSE06 gained 0.01 eV at −1.", "These further numbers aren't settled. A state at a charge of 0 isn't counted, since some of the charge is in a band. If it is counted, then by HSE06's own states, at 0 and −1, (0/−1) lies 0.08 eV inside the valence band. The energy of so spread a hole depends on the cell. At its one k-point, the perfect crystal's highest filled level lies 0.21 eV below the valence-band top, and the hole gains up to 0.08 eV by exchange with itself.", "A shallow level's depth isn't the hybrid's own, since the model takes the mass and permittivity that the study in r²SCAN used."], "on DD-RSH-CAM": ["Our DFT code then relaxed the perfect cell and two of the defect's structures in DD-RSH-CAM, on the same lattice but without dispersion forces. The perfect cell's atoms moved by up to 0.02 Å, which gained 0.00 eV, and the defect's structures were given the same moves beforehand. The valence-band top and the gap of 0.47 eV are DD-RSH-CAM's by our DFT code for the crystal's own cell, whose atoms were relaxed likewise, but on a k-mesh and with its symmetry kept. That widened the gap by 0.01 eV. DD-RSH-CAM's share of exact exchange falls from 100% at short range to 3% at long range, which is the inverse of the crystal's electronic permittivity, and is half way between at 0.4 Å.", "At each structure's end our DFT code searched for a lower electronic state, with the net spin free. The atoms were held in that search, so it can miss a state that is lower only once they have moved. For the states that count it found none more than 0.03 eV lower.", "With r²SCAN+rVV10, VASP also relaxed the states that are stable or nearly so in a larger supercell, of 100 atoms whose images lie 15.1 Å apart, and corrected them likewise. That changed their energies by +0.02 eV at −1. In that cell they and the perfect crystal were last relaxed with four k-points in place of one, which by itself changed their energies by up to 0.01 eV. DD-RSH-CAM wasn't run in that cell, and its energies at those charges are given the same changes. Any other charge takes the change of the nearest one that was repeated.", "As the Fermi level rises through the gap, the defect's charge goes from 0 to −1. (0/−1) is shallow: no deeper state of its hole was found, and a hydrogen-like model with a calculated band mass of 0.17 free-electron masses binds it by under 0.01 eV. No positive state was found to be stable in the gap.", "Counting from the valence-band top, the study from r²SCAN+rVV10's energies, in HSE06's gap of 0.6 eV, has (0/−1) shallow, under 0.01 eV from the valence-band top by a hydrogen-like model.", "At a charge of −1, it has 6 Te at 3.14 to 3.32 Å, where Bi had 6 Te at 3.06 to 3.23 Å.", "In DD-RSH-CAM some of the charge is in a band at a charge of 0, so that state is left out.", "The defect's own relaxation in DD-RSH-CAM gained 0.00 eV at −1.", "These further numbers aren't settled. A state at a charge of 0 isn't counted, since some of the charge is in a band. If it is counted, then by DD-RSH-CAM's own states, at 0 and −1, (0/−1) lies 0.12 eV inside the valence band. The energy of so spread a hole depends on the cell. At its one k-point, the perfect crystal's highest filled level lies 0.23 eV below the valence-band top, and the hole gains up to 0.06 eV by exchange with itself.", "A shallow level's depth isn't the hybrid's own, since the model takes the mass and permittivity that the study in r²SCAN used."]}, "run_times": ["HSE06 single point, with a search for lower states, in our DFT code (50 atoms): 13 s on one H100.", "HSE06 relaxation, with a search for lower states, in our DFT code, 3 runs (50 atoms): 161 to 834 s each on 8 vCPUs (AMD EPYC, Intel Xeon).", "HSE06 band edges of the host in our DFT code (10 atoms): 12 s on 16 vCPUs (AMD EPYC).", "HSE06 relaxation of the host's own cell in our DFT code (10 atoms): 47 s on 8 vCPUs (AMD EPYC).", "HSE06 band edges of the host in our DFT code (10 atoms): 24 s on 8 vCPUs (AMD EPYC).", "DD-RSH-CAM single point, with a search for lower states, in our DFT code (50 atoms): 219 s on 8 vCPUs (AMD EPYC).", "DD-RSH-CAM relaxation, with a search for lower states, in our DFT code, 3 runs (50 atoms): 155 to 1,429 s each on 8 vCPUs (AMD EPYC, Intel Xeon).", "DD-RSH-CAM band edges of the host in our DFT code (10 atoms): 14 s on 16 vCPUs (AMD EPYC).", "DD-RSH-CAM relaxation of the host's own cell in our DFT code (10 atoms): 58 s on 8 vCPUs (AMD EPYC).", "DD-RSH-CAM band edges of the host in our DFT code (10 atoms): 74 s on 8 vCPUs (Intel Xeon).", "HSE06 single point of a reference in our DFT code, 2 runs (1 to 2 atoms): 15 to 16 s each on 8 vCPUs (AMD EPYC).", "r²SCAN+rVV10 single point, with a search for lower states, in our DFT code, 2 runs (50 atoms): 124 to 138 s each on 8 vCPUs (Intel Xeon).", "r²SCAN+rVV10 single point of a reference in our DFT code, 2 runs (1 to 2 atoms): 2 to 6 s each on 8 vCPUs (AMD EPYC, Intel Xeon)."]}